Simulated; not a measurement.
{"formula": "TlAg3Br2Cl6", "space_group": "C2/m", "property": "electric field gradients and quadrupole couplings", "method": {"name": "r²SCAN+rVV10", "program": "dft", "known_error": "In our tests on 74 crystals, none a known magnet or with a U, 83 quadrupole couplings lay typically 10% from the measured ones, but small ones can be far off, and in four salts with nearly degenerate d orbitals Fe's Mössbauer splittings were mostly 1.6 to 3 times too large."}, "notes": ["The gradients are for atoms at rest. Vzz is the tensor's principal value of largest size. A coupling is the size of eQVzz/h, for the isotope's tabulated quadrupole moment Q (Stone, IAEA, INDC(NDS)-0833, 2021). A site's number counts its element's sites in the structure's order.", "Spin–orbit coupling is left out, which can move the gradients at and beside Tl. In our tests it moved some heavy elements' by next to nothing, and Bi's in Bi₂Se₃ by over half.", "We haven't compared a gradient at Tl with measurement, so the known error doesn't cover it.", "The gradients are those of the magnetic state, whose order, uneven filling of the orbitals or slight distortion can give a site a gradient or an asymmetry that the structure's symmetry forbids. Where it makes a site's atoms differ, the largest is given. An NQR line leaves out the hyperfine field of that order, which would split it.", "The remaining notes are on the crystal's structure and ground state.", "Without a U, r²SCAN+rVV10 can turn an insulating oxide or halide with moments into a metal.", "r²SCAN+rVV10 can give a metal moments that are too large, or that the real one lacks, and can choose the wrong order."], "caution": "Some of these results are doubtful; see the notes after them.", "structure": {"cell": {"a": 13.128, "b": 7.701, "c": 5.859, "beta": 88.93}, "sites": [["Tl", "2a", 0, 0, 0], ["Ag", "2d", 0, 0.5, 0.5], ["Ag", "4e", 0.25, 0.25, 0], ["Br", "4i", 0.3266, 0, 0.2598], ["Cl", "4i", 0.1478, 0, 0.7333], ["Cl", "8j", 0.0905, 0.2554, 0.2436]], "relaxed_in": "r²SCAN+rVV10", "starting_structure": "a calculated one from the Alexandria database"}, "values": {"sites": {"Tl": {"Vzz_1e21_V_per_m2": -28.6, "asymmetry": 0.16}, "Ag1": {"Vzz_1e21_V_per_m2": -3.23, "asymmetry": 0.7}, "Ag2": {"Vzz_1e21_V_per_m2": -6.38, "asymmetry": 0.56}, "Br": {"Vzz_1e21_V_per_m2": -36.6, "asymmetry": 0.51, "isotope": "79Br", "quadrupole_coupling_size_MHz": 273, "highest_NQR_line_MHz": 142}, "Cl1": {"Vzz_1e21_V_per_m2": 18.4, "asymmetry": 0.06, "Vzz_axis": "towards a neighbouring Tl", "isotope": "35Cl", "quadrupole_coupling_size_MHz": 36.3, "highest_NQR_line_MHz": 18.2}, "Cl2": {"Vzz_1e21_V_per_m2": -15.5, "asymmetry": 0.44, "Vzz_axis": "at 84° to its shortest bond (to Ag)", "isotope": "35Cl", "quadrupole_coupling_size_MHz": 30.6, "highest_NQR_line_MHz": 15.8}}}, "ground_state": {"method": "r²SCAN+rVV10", "program": "dft", "energy_above_hull_meV_per_atom": 19, "magnetic_order": "antiferromagnetic"}, "notes_on_the_results": {"notes": ["By Löwdin's projections, Cl1's p orbital along the axis of Vzz holds 1.59 electrons, and the two across it 1.91 each on average; Cl2's p orbital along the axis of Vzz holds 1.96 electrons, and the two across it 1.74 each on average. These counts move charge from anions to cations, so they compare only between sites with like neighbours, and to about 0.03 electron. In our tests such counts followed large changes of a gradient, but not always those of about 10%.", "At Tl, Ag1, Ag2 and Br, a coarser mesh of k-points may change the gradient by up to a quarter, or by 0.04 × 10²¹ V/m² where it is small.", "The remaining notes are on the crystal's structure and ground state.", "The crystal's relaxation moved far from the starting structure."]}, "run_times": {"this_property": ["r²SCAN+rVV10 single point with electric field gradients, 2 runs (24 atoms, spin-polarised): 54 s (150 k-points) and 2.1 min (336 k-points) on 16 vCPUs (Intel Xeon).", "r²SCAN+rVV10 single point (24 atoms, 150 k-points, spin-polarised): 88 s on 16 vCPUs (Intel Xeon).", "Together these used 71 vCPU-minutes."]}}